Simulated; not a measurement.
{"formula": "TaPt", "space_group": "P4/mmm", "property": "optical response and colour of a metal", "method": {"name": "r²SCAN", "program": "dft", "known_error": "In our tests on 21 metals, its reflectance near 633 nm missed the measured one by 4 percentage points in the median, but by 19 to 28 in copper, TiN and AuAl₂, and in an earlier test by 38 in VN."}, "notes": ["The spectrum is that of independent particles, without local fields or spin–orbit coupling. The free electrons' damping isn't calculated, but taken as 0.1 eV. The transitions between bands are smeared by 0.1 eV, and their lifetimes, which would smooth peaks and dips, are left out.", "A reflectance is a flat surface's at normal incidence, and the colour is that of its mirror reflection in daylight. They and ε are means over polarisations. The film is free-standing and has that mean ε, and the sunlight is AM1.5G. The sphere is far smaller than the wavelength, and a value for a range is a mean over photon energy.", "The lowest plasmon is taken as the first energy at which ε₁ rises through zero with an ε₂ under 2, or under 5 if that zero is sharp. The strongest peak of energy loss can lie far higher. Over 8 eV ε₁ often grazes zero, so the plasmon can be many eV wide, and another zero could have counted. Its energy hasn't been tested against measurement."], "caution": "The crystal's structure or ground state is in some doubt; see the notes after the results.", "values": {"unscreened_plasma_energy_of_free_electrons_eV": 6.56, "least_unscreened_plasma_energy_over_polarisations_eV": 6.24, "polarisation_of_plasmon_and_onset": "none, as they are those of the mean ε", "lowest_plasmon_eV": 14.32, "interband_onset_eV": null, "reflectance_percent": {"450 nm": 55, "550 nm": 59, "633 nm": 61, "650 nm": 62}, "permittivity_at_633_nm": {"ε1": -4.5, "ε2": 32}, "interband_ε2": {"0.5 eV": 16, "0.75 eV": 19, "1 eV": 23, "1.25 eV": 28, "1.5 eV": 31, "2 eV": 30, "3 eV": 13, "5 eV": 10}, "plasmonic_quality_−ε1/ε2_at_633_nm": 0.14, "colour_CIELAB": {"L*": 81, "a*": 0, "b*": 4, "C*": 4}, "sunlight_absorbed_by_an_opaque_piece_percent": 38, "daylight_through_a_10_nm_film_percent": 16, "width_of_hyperbolic_range_eV": 0.0, "absorption_of_a_small_sphere_in_water_um2_per_um3": {"400 to 700 nm": 13, "700 to 1350 nm": 4.8}, "mean_interband_ε2_from_800_to_2500_nm": 24}, "structure": {"cell": {"a": 2.803, "c": 4.104}, "sites": [["Ta", "1a", 0, 0, 0], ["Pt", "1d", 0.5, 0.5, 0.5]], "relaxed_in": "r²SCAN", "starting_structure": "a calculated one, made by putting other elements into a structure from the Materials Project or the Crystallography Open Database and relaxing it with the learned potential PET-OMat"}, "ground_state": {"method": "r²SCAN", "program": "dft", "energy_above_hull_meV_per_atom": 0, "magnetic_order": "none"}, "notes_on_the_results": {"notes": ["The free electrons' plasma energy is 6.56 eV (6.7 across c and 6.2 along c). The mean ε₁ first rises through zero at 1.17 eV, but with an ε₂ of 30 that is too damped to count as a plasmon. The lowest zero that is sharp, or has little loss, is the plasmon at 14.32 eV.", "Up to 8 eV, the mean ε₂ of the transitions between bands has a local peak of 35 at 1.8 eV. It is already over 1 at 0.3 eV, the lowest energy that is looked at, so no onset is given. A clear window, in which it stays under 1 just above the plasmon, is looked for only where the plasmon lies under 5 eV.", "At 633 nm, by axis, ε is −6.1 + 41i across c and −1.5 + 14i along c. Depending on the polarisation, it reflects 67% across c and 50% along c, a contrast of 17 points.", "The absorption of a small sphere of it in water has no strong, clear peak between 0.5 and 5 eV, but rises to 42 μm² per μm³ by 5 eV. The sphere's plasmon needs ε₁ near −3.5 and a small ε₂.", "From 3.90 eV to 6.06 eV, ε₁ is negative for one polarisation and positive for another, and that is the widest of several such stretches. But to count as hyperbolic it has to be larger in size than ε₂ in both, and no such range is 0.05 eV wide. Within that stretch it comes nearest at 4.96 eV, where ε is −3.1 + 11i across c and 6.4 + 9.9i along c.", "The remaining notes are on the crystal's structure and ground state.", "Only estimates put some other structures of this formula higher, so one may still be lower. They rest partly on a stored DFT result in the DFT code's r²SCAN+rVV10, shifted by a fit to the scale of the DFT code's r²SCAN, and partly on a structure that a learned potential relaxed, and DFT didn't."]}, "run_times": {"this_property": ["r²SCAN single point with independent-particle optics (2 atoms, 1,694 k-points, 21 empty bands): 4.3 min on 4 vCPUs (AMD EPYC)."]}}